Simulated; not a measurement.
{"formula": "Bi2O2Se", "space_group": "I4/mmm", "property": "relaxed structure and ground state", "method": {"name": "rVV10", "program": "VASP 6.6.1", "in_general": "The crystal is relaxed with density functional theory in VASP, a plane-wave PAW code, using rVV10, a nonlocal van der Waals functional, with spin. DFT starts from a learned potential's guess (PET-MAD or PET-OMat) where that lies near the starting structure, and from the starting structure too where the guess goes far. A few collinear magnetic orders are tried wherever a moment survives, and the relaxation keeps the starting symmetry unless such an order lowers it. All this is at 0 K, for perfectly ordered crystals, without zero-point energy, spin–orbit coupling or a Hubbard U. VASP gives the energies, forces and stresses, and our own optimiser moves the atoms and the cell, with the stress corrected for the finite cutoff.", "caveats": ["Spin–orbit coupling, which is left out, may narrow or close this gap. In our tests on 266 insulators with bismuth, pooled over methods from PBE and r²SCAN to hybrids and G₀W₀, it took 0.45 eV off the gap in the median, and up to 1.7."]}, "values": {"volume_Å3_per_atom": 19.54, "density_g_per_cm3": 8.99, "formation_energy_eV_per_atom": -1.084, "band_gap_eV": 0.29, "least_direct_gap_eV": 1.19, "magnetic_order": "none"}, "structure": {"cell": {"a": 3.955, "c": 12.49}, "sites": [["Bi", "4e", 0, 0, 0.3527], ["O", "4d", 0, 0.5, 0.25], ["Se", "2a", 0, 0, 0]], "relaxed_in": "rVV10", "starting_structure": "a calculated one from the Materials Project", "before_relaxation": {"space_group": "I4/mmm", "cell": {"a": 3.891, "c": 12.249}, "sites": [["Bi", "4e", 0, 0, 0.3527], ["O", "4d", 0, 0.5, 0.25], ["Se", "2a", 0, 0, 0]]}}, "notes_on_the_results": {"notes": ["Relaxed Bi₂O₂Se: space group I4/mmm, 5 atoms in the primitive cell, 19.54 Å³ per atom, 8.99 g/cm³", "Neighbours: Bi has 4 O at 2.36 Å and 4 Se at 3.35 Å. O has 4 Bi at 2.36 Å. Se has 8 Bi at 3.35 Å. The shortest Bi–Bi distance is 3.68 Å.", "Formation energy: −1.084 eV per atom, from rhombohedral Bi (space group R-3m), O₂ molecules and trigonal Se (space group P3_121).", "Magnetism: no moments survive from a start with parallel spins.", "Band gap (rVV10): 0.29 eV, indirect, from a point near k = (0.53, 0, 0) to Γ. The least direct gap is 1.19 eV, at Γ. Spin–orbit coupling, which is left out, may narrow or close this gap. In our tests on 266 insulators with bismuth, pooled over methods from PBE and r²SCAN to hybrids and G₀W₀, it took 0.45 eV off the gap in the median, and up to 1.7. Here k is in the reciprocal axes of the conventional cell."]}, "run_times": {"this_calculation": ["VASP, rVV10 single point (5 atoms, 75 k-points, spin-polarised, light settings): 29 s on 16 vCPUs (Intel Xeon).", "The learned potential PET-OMat, finite-difference Hessian to precondition DFT's relaxation, 2 runs (5 atoms): 7 s each on 4 vCPUs (AMD EPYC).", "VASP, rVV10 relaxation, 2 runs (5 atoms, 3 steps): 72 s (100 k-points) and 93 s (243 k-points) on 16 vCPUs.", "VASP, rVV10 single point with band energies (5 atoms, 243 k-points, bands at 144 k-points): 62 s on 16 vCPUs (AMD EPYC).", "Together these used 69 vCPU-minutes."]}}